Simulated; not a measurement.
{"material": "amorphous Al₀.₇Ta₀.₃O₁.₅₄N₀.₁₇ on Si", "family": "amorphous insulators on silicon, germanium and other cubic channels", "design": {"channel": "Si", "host": "Al", "guest": "Ta", "share": 0.3, "nitrogen": 0.1}, "what": "one periodic stack of amorphous Al₀.₇Ta₀.₃O₁.₅₄N₀.₁₇ and Si(001), with two interfaces", "formula": "Al33Ta14N9O87Si88", "method": "A stack is periodic, with two abrupt interfaces on Si(001), and has no native oxide, interlayer, hydrogen or fixed charge. The insulator has just enough extra anions to take the electrons of the faces' cut bonds. The insulator was melted and quenched between the faces by the learned potential PET-MAD, with every mass set to 25 u, under restraints that keep the channel whole, its back bonds free of anions, the anions apart and the film unpolarised. Then r²SCAN relaxed it for up to about eight steps at one k-point, with the channel's inner planes held, and lined up the two sides by the potentials at their atoms. The insulator's edges are medians over 6 cells of the glass alone, which PET-MAD quenched and r²SCAN relaxed. They are from PBE0 with 1/ε∞ of exact exchange, in one snapshot of PET-MAD's zero-point and 300 K vibrations. The channel's edges are HSE06's at r²SCAN's lattice, with the valence edge raised as spin–orbit coupling raises r²SCAN's. The code is our DFT code, but for the channel's lattice and spin–orbit shift and the glass's ε∞, which are VASP's.", "check_against_measurements": {"summary": "This method failed its check, against internal photoemission from one group on 12 channels and photoemission from seven groups on silicon. Between channels, a change in the insulator's conduction edge over the channel's valence edge was 0.68 eV off (root mean square), where 0.5 was allowed and predicting no change gives 0.70. A change of insulator was 0.69 eV off for electrons, against 0.64, and 0.87 for holes, against 0.92. Without silica, both were about twice as far off as predicting no change. Against internal photoemission, the conduction edges of insulators other than silica lay 0.5 eV too low on silicon, on average, and 0.5 eV too high on germanium. Barriers for holes were 0.7 eV too high on average, and Al₂O₃'s and HfO₂'s on silicon 0.9 to 2.3 eV too high. Nine of the alloy channels weren't compared, SiGe among them. The channel's gap, which the barrier for electrons subtracts, is unchecked, as are the density, the permittivity and the bonds.", "properties": {}}, "caveats": ["The potential feels no long-range field, and it sets where the ions near the interface end up, and so the interface's dipole. Melting eight pairs again in r²SCAN moved their mean barriers by up to 0.7 eV, and the standard errors leave that out.", "A stack has a gap if r²SCAN gives it over 0.3 eV at its one k-point. The others are averaged in, and the mean is unsound if they are the majority.", "By our own rule, a cell is partly crystallised if its cations' strongest Bragg peak is over half a perfect crystal's. Glassy ones have 0.15 to 0.4 of it, and some lie between.", "The hybrid's gaps of these glasses can miss those of real films by about 2 eV either way. Silica's is 9.9 eV against a measured 8.9 (Afanas'ev and Stesmans, 2000)."], "why_null": "On silicon, melts by this potential put the conduction edges of Al₂O₃, AlN and ZrO₂ 0.9 to 1.7 eV below those from internal photoemission, so such melts' barriers are left null where the cations are mostly Al or mostly Zr.", "against_photoemission": "This very pair wasn't compared. In the check's Al₂O₃ on Si, the insulator's conduction edge over the channel's valence edge is 1.37 eV below the median of 4 series of measurements (whose values span 0.6 eV), and the barrier for holes is 1.87 eV above the median of 6 series of measurements (whose values span 1.0 eV). Nitrogen moves the valence edge, and this design may miss by another amount.", "this_stack": {"electron_barrier_ev": null, "hole_barrier_ev": null, "r2scan_gap_at_one_k_point_ev": 0.352}, "mean_of_all_stacks": {"electron_barrier_ev": null, "hole_barrier_ev": null, "percent_with_a_gap": 60.0}, "partly_crystallised": false, "strongest_bragg_peak_of_the_cations": 0.293, "mean_atom_of_the_channel_faces": {"bonds_to_insulator_anions": 2.0, "bonds_to_insulator_cations": 0.0, "bonds_along_the_face": 0.0, "share_with_under_four_bonds": 0.0}, "largest_force_left_ev_angstrom": 0.12, "quench_ps": 13.8, "structure_from_learned_potential": {"lattice_angstrom": [[10.88, 0.0, 0.0], [0.0, 10.88, 0.0], [0.0, 0.0, 31.122]], "sites_fractional": [["Si", 0.0352, 0.0189, 0.444], ["Si", 0.2259, 0.2201, 0.4351], ["Si", 0.9655, 0.4829, 0.4399], ["Si", 0.2725, 0.7832, 0.4397], ["Si", 0.4705, 0.9977, 0.439], ["Si", 0.7758, 0.2595, 0.43], ["Si", 0.5146, 0.516, 0.4391], ["Si", 0.726, 0.7215, 0.442], ["Si", 0.1181, 0.3754, 0.3969], ["Si", 0.3668, 0.1219, 0.3896], ["Si", 0.1242, 0.8767, 0.3949], ["Si", 0.373, 0.6288, 0.3966], ["Si", 0.6204, 0.3713, 0.3941], ["Si", 0.891, 0.1158, 0.3933], ["Si", 0.6237, 0.8802, 0.4004], ["Si", 0.8666, 0.623, 0.3939], ["Si", 0.0022, 0.2512, 0.3496], ["Si", 0.2448, 0.9952, 0.3481], ["Si", 0.9989, 0.7486, 0.3516], ["Si", 0.2471, 0.5012, 0.3526], ["Si", 0.4976, 0.2479, 0.3495], ["Si", 0.7504, 0.9978, 0.3524], ["Si", 0.5024, 0.7526, 0.3523], ["Si", 0.7453, 0.4974, 0.3494], ["Si", 0.125, 0.125, 0.3059], ["Si", 0.375, 0.375, 0.3059], ["Si", 0.125, 0.625, 0.3059], ["Si", 0.375, 0.875, 0.3059], ["Si", 0.625, 0.125, 0.3059], ["Si", 0.875, 0.375, 0.3059], ["Si", 0.625, 0.625, 0.3059], ["Si", 0.875, 0.875, 0.3059], ["Si", 0.0, 0.0, 0.2622], ["Si", 0.25, 0.25, 0.2622], ["Si", 0.0, 0.5, 0.2622], ["Si", 0.25, 0.75, 0.2622], ["Si", 0.5, 0.0, 0.2622], ["Si", 0.75, 0.25, 0.2622], ["Si", 0.5, 0.5, 0.2622], ["Si", 0.75, 0.75, 0.2622], ["Si", 0.125, 0.375, 0.2185], ["Si", 0.375, 0.125, 0.2185], ["Si", 0.125, 0.875, 0.2185], ["Si", 0.375, 0.625, 0.2185], ["Si", 0.625, 0.375, 0.2185], ["Si", 0.875, 0.125, 0.2185], ["Si", 0.625, 0.875, 0.2185], ["Si", 0.875, 0.625, 0.2185], ["Si", 0.0, 0.25, 0.1748], ["Si", 0.25, 0.0, 0.1748], ["Si", 0.0, 0.75, 0.1748], ["Si", 0.25, 0.5, 0.1748], ["Si", 0.5, 0.25, 0.1748], ["Si", 0.75, 0.0, 0.1748], ["Si", 0.5, 0.75, 0.1748], ["Si", 0.75, 0.5, 0.1748], ["Si", 0.125, 0.125, 0.1311], ["Si", 0.375, 0.375, 0.1311], ["Si", 0.125, 0.625, 0.1311], ["Si", 0.375, 0.875, 0.1311], ["Si", 0.625, 0.125, 0.1311], ["Si", 0.875, 0.375, 0.1311], ["Si", 0.625, 0.625, 0.1311], ["Si", 0.875, 0.875, 0.1311], ["Si", 0.0015, 0.999, 0.0859], ["Si", 0.2512, 0.246, 0.0865], ["Si", 0.996, 0.5114, 0.0871], ["Si", 0.2448, 0.7526, 0.0878], ["Si", 0.5077, 0.9963, 0.0837], ["Si", 0.7491, 0.2465, 0.0879], ["Si", 0.5008, 0.5026, 0.0903], ["Si", 0.7493, 0.75, 0.0856], ["Si", 0.1238, 0.3834, 0.0474], ["Si", 0.3773, 0.1201, 0.0406], ["Si", 0.1274, 0.8759, 0.0408], ["Si", 0.377, 0.6272, 0.0483], ["Si", 0.6253, 0.3807, 0.0481], ["Si", 0.8696, 0.1196, 0.0427], ["Si", 0.6388, 0.8703, 0.0356], ["Si", 0.8757, 0.6373, 0.0391], ["Si", 0.9798, 0.2734, 0.0087], ["Si", 0.2787, 0.9698, 0.9952], ["Si", 0.9861, 0.7815, 0.9922], ["Si", 0.2782, 0.4798, 0.0064], ["Si", 0.4866, 0.2764, 0.0049], ["Si", 0.7887, 0.9781, 0.9889], ["Si", 0.4841, 0.752, 0.0], ["Si", 0.7676, 0.4782, 0.0029], ["O", 0.9056, 0.3616, 0.6746], ["O", 0.2867, 0.2503, 0.7202], ["O", 0.8836, 0.2063, 0.6091], ["O", 0.3763, 0.7073, 0.5622], ["O", 0.294, 0.7039, 0.7127], ["O", 0.7798, 0.7293, 0.4928], ["Al", 0.1978, 0.8442, 0.7112], ["Al", 0.4474, 0.6766, 0.6912], ["Al", 0.2353, 0.8938, 0.9034], ["O", 0.9268, 0.221, 0.8287], ["O", 0.2601, 0.7388, 0.8235], ["O", 0.4901, 0.836, 0.6993], ["O", 0.6392, 0.7912, 0.5758], ["Al", 0.967, 0.9636, 0.7264], ["O", 0.9787, 0.6684, 0.8169], ["O", 0.0515, 0.6947, 0.9569], ["O", 0.5275, 0.1136, 0.5735], ["Al", 0.3759, 0.6084, 0.9252], ["O", 0.5658, 0.2441, 0.9631], ["Al", 0.6352, 0.1172, 0.5122], ["O", 0.5684, 0.9071, 0.8697], ["N", 0.8254, 0.9857, 0.868], ["Al", 0.9622, 0.9315, 0.9045], ["O", 0.4847, 0.644, 0.6402], ["O", 0.3336, 0.756, 0.9053], ["Al", 0.7013, 0.9174, 0.9008], ["N", 0.7087, 0.5758, 0.7888], ["O", 0.9839, 0.4544, 0.9245], ["Ta", 0.5634, 0.2738, 0.5947], ["O", 0.1332, 0.3844, 0.8229], ["Ta", 0.6251, 0.4485, 0.7511], ["O", 0.1179, 0.0229, 0.7167], ["O", 0.9887, 0.2649, 0.7529], ["O", 0.0186, 0.088, 0.9005], ["O", 0.4928, 0.2669, 0.6501], ["O", 0.2075, 0.2767, 0.9031], ["Al", 0.766, 0.963, 0.8083], ["O", 0.8972, 0.0166, 0.68], ["Al", 0.499, 0.7412, 0.5974], ["N", 0.2239, 0.0076, 0.9459], ["O", 0.3743, 0.5168, 0.8137], ["O", 0.6765, 0.9696, 0.5302], ["Al", 0.1189, 0.698, 0.8489], ["O", 0.7137, 0.0103, 0.6198], ["Al", 0.503, 0.5038, 0.8482], ["O", 0.7751, 0.3327, 0.7584], ["Ta", 0.3392, 0.3871, 0.5191], ["N", 0.0745, 0.0607, 0.5911], ["O", 0.0042, 0.8382, 0.6328], ["O", 0.5436, 0.6462, 0.8725], ["Al", 0.815, 0.6413, 0.8296], ["O", 0.8809, 0.7054, 0.561], ["O", 0.3771, 0.8853, 0.4542], ["O", 0.1542, 0.859, 0.5589], ["O", 0.986, 0.9474, 0.4869], ["O", 0.6851, 0.2498, 0.5449], ["Al", 0.598, 0.9643, 0.5825], ["O", 0.2489, 0.8963, 0.6574], ["O", 0.8584, 0.3738, 0.4567], ["Al", 0.0963, 0.5601, 0.9317], ["Al", 0.139, 0.9133, 0.6142], ["O", 0.7207, 0.7781, 0.9252], ["Al", 0.869, 0.5955, 0.5206], ["O", 0.5694, 0.1679, 0.8769], ["O", 0.6485, 0.9271, 0.7651], ["N", 0.5046, 0.595, 0.7406], ["Al", 0.1417, 0.1498, 0.931], ["O", 0.4541, 0.3755, 0.5662], ["O", 0.3784, 0.3755, 0.9924], ["Ta", 0.0725, 0.2319, 0.569], ["Al", 0.8395, 0.1924, 0.7796], ["O", 0.9597, 0.2362, 0.5254], ["Al", 0.0665, 0.2559, 0.8018], ["Al", 0.0245, 0.6567, 0.7597], ["Ta", 0.4319, 0.8189, 0.8525], ["O", 0.7233, 0.5074, 0.9516], ["O", 0.747, 0.7326, 0.7146], ["O", 0.1132, 0.6405, 0.5889], ["Al", 0.4112, 0.9404, 0.6617], ["O", 0.4677, 0.9021, 0.6119], ["O", 0.4661, 0.4701, 0.4858], ["Ta", 0.3313, 0.6452, 0.7751], ["O", 0.2481, 0.5461, 0.9587], ["Al", 0.0304, 0.9579, 0.5401], ["Al", 0.8159, 0.3105, 0.5156], ["Ta", 0.8812, 0.0335, 0.6206], ["Ta", 0.8699, 0.3935, 0.6186], ["Al", 0.9705, 0.6954, 0.6076], ["O", 0.0872, 0.8351, 0.8833], ["N", 0.4281, 0.0627, 0.7031], ["O", 0.2924, 0.9174, 0.7523], ["O", 0.6983, 0.1338, 0.8049], ["Ta", 0.6447, 0.7265, 0.7642], ["O", 0.2306, 0.2689, 0.5501], ["O", 0.4041, 0.4723, 0.8943], ["O", 0.3752, 0.2808, 0.8367], ["O", 0.7066, 0.0353, 0.9452], ["O", 0.5087, 0.656, 0.9574], ["N", 0.138, 0.1205, 0.4603], ["Ta", 0.5368, 0.2128, 0.8212], ["O", 0.5251, 0.3008, 0.7457], ["O", 0.7801, 0.5597, 0.878], ["Al", 0.8153, 0.6027, 0.6911], ["O", 0.6992, 0.37, 0.6169], ["O", 0.7438, 0.1937, 0.476], ["Ta", 0.2489, 0.1001, 0.7457], ["O", 0.8837, 0.0242, 0.7709], ["O", 0.3259, 0.9491, 0.8602], ["O", 0.9852, 0.5587, 0.4843], ["N", 0.4693, 0.7858, 0.7905], ["O", 0.7578, 0.7911, 0.8135], ["O", 0.2111, 0.7351, 0.4845], ["O", 0.8848, 0.9357, 0.565], ["O", 0.0399, 0.3797, 0.5986], ["O", 0.4428, 0.0862, 0.7892], ["Ta", 0.2194, 0.6868, 0.5436], ["O", 0.1675, 0.593, 0.7683], ["Ta", 0.2605, 0.3857, 0.8622], ["Al", 0.8842, 0.1487, 0.876], ["O", 0.5898, 0.3855, 0.8229], ["O", 0.7044, 0.4873, 0.7003], ["Al", 0.8334, 0.4339, 0.913], ["O", 0.6213, 0.6166, 0.45], ["N", 0.9123, 0.9014, 0.9645], ["O", 0.5129, 0.0862, 0.4777], ["O", 0.3107, 0.2963, 0.4697], ["O", 0.9311, 0.5518, 0.7308], ["O", 0.3841, 0.8601, 0.9874], ["Al", 0.6601, 0.6368, 0.9167], ["Al", 0.7689, 0.8296, 0.542], ["O", 0.8823, 0.5845, 0.6391], ["O", 0.1673, 0.5702, 0.8804], ["O", 0.175, 0.1388, 0.797], ["O", 0.8649, 0.3647, 0.9934], ["Al", 0.4422, 0.2334, 0.7013], ["O", 0.0649, 0.2145, 0.9731], ["O", 0.0417, 0.8059, 0.733], ["Ta", 0.4785, 0.95, 0.7509], ["Al", 0.9064, 0.3855, 0.7291], ["Al", 0.656, 0.1851, 0.9241], ["O", 0.8329, 0.453, 0.5457], ["O", 0.2323, 0.5156, 0.525], ["O", 0.7939, 0.2658, 0.906]]}, "structure_after_r2scan": {"lattice_angstrom": [[10.88, 0.0, 0.0], [0.0, 10.88, 0.0], [0.0, 0.0, 31.122]], "sites_fractional": [["Si", 0.0346, 0.0179, 0.4427], ["Si", 0.2257, 0.2202, 0.4339], ["Si", 0.9671, 0.4833, 0.4381], ["Si", 0.2759, 0.7824, 0.4382], ["Si", 0.4736, 0.9958, 0.4374], ["Si", 0.7749, 0.2625, 0.4288], ["Si", 0.5173, 0.5151, 0.4376], ["Si", 0.7281, 0.72, 0.4405], ["Si", 0.1196, 0.3758, 0.3967], ["Si", 0.3682, 0.1224, 0.3895], ["Si", 0.1251, 0.8757, 0.395], ["Si", 0.3742, 0.6273, 0.3963], ["Si", 0.6201, 0.3713, 0.393], ["Si", 0.8896, 0.1165, 0.3937], ["Si", 0.6266, 0.8795, 0.3998], ["Si", 0.8684, 0.6237, 0.3928], ["Si", 0.0019, 0.2513, 0.3495], ["Si", 0.2455, 0.9955, 0.3479], ["Si", 0.0004, 0.7493, 0.3508], ["Si", 0.2476, 0.5009, 0.3519], ["Si", 0.4974, 0.2472, 0.3488], ["Si", 0.751, 0.9987, 0.3517], ["Si", 0.5031, 0.7522, 0.352], ["Si", 0.7459, 0.4977, 0.3488], ["Si", 0.125, 0.125, 0.3059], ["Si", 0.375, 0.375, 0.3059], ["Si", 0.125, 0.625, 0.3059], ["Si", 0.375, 0.875, 0.3059], ["Si", 0.625, 0.125, 0.3059], ["Si", 0.875, 0.375, 0.3059], ["Si", 0.625, 0.625, 0.3059], ["Si", 0.875, 0.875, 0.3059], ["Si", 0.0, 0.0, 0.2622], ["Si", 0.25, 0.25, 0.2622], ["Si", 0.0, 0.5, 0.2622], ["Si", 0.25, 0.75, 0.2622], ["Si", 0.5, 0.0, 0.2622], ["Si", 0.75, 0.25, 0.2622], ["Si", 0.5, 0.5, 0.2622], ["Si", 0.75, 0.75, 0.2622], ["Si", 0.125, 0.375, 0.2185], ["Si", 0.375, 0.125, 0.2185], ["Si", 0.125, 0.875, 0.2185], ["Si", 0.375, 0.625, 0.2185], ["Si", 0.625, 0.375, 0.2185], ["Si", 0.875, 0.125, 0.2185], ["Si", 0.625, 0.875, 0.2185], ["Si", 0.875, 0.625, 0.2185], ["Si", 0.0, 0.25, 0.1748], ["Si", 0.25, 0.0, 0.1748], ["Si", 0.0, 0.75, 0.1748], ["Si", 0.25, 0.5, 0.1748], ["Si", 0.5, 0.25, 0.1748], ["Si", 0.75, 0.0, 0.1748], ["Si", 0.5, 0.75, 0.1748], ["Si", 0.75, 0.5, 0.1748], ["Si", 0.125, 0.125, 0.1311], ["Si", 0.375, 0.375, 0.1311], ["Si", 0.125, 0.625, 0.1311], ["Si", 0.375, 0.875, 0.1311], ["Si", 0.625, 0.125, 0.1311], ["Si", 0.875, 0.375, 0.1311], ["Si", 0.625, 0.625, 0.1311], ["Si", 0.875, 0.875, 0.1311], ["Si", 0.0014, 0.9985, 0.0854], ["Si", 0.2512, 0.2461, 0.0862], ["Si", 0.9962, 0.5111, 0.087], ["Si", 0.2447, 0.7523, 0.0877], ["Si", 0.5064, 0.9973, 0.0835], ["Si", 0.7493, 0.2461, 0.0877], ["Si", 0.5013, 0.5018, 0.0902], ["Si", 0.7492, 0.7497, 0.0856], ["Si", 0.1227, 0.3828, 0.0469], ["Si", 0.3763, 0.12, 0.0395], ["Si", 0.1268, 0.874, 0.0399], ["Si", 0.3764, 0.6262, 0.0483], ["Si", 0.6239, 0.3783, 0.0475], ["Si", 0.8694, 0.1203, 0.0418], ["Si", 0.6379, 0.8709, 0.0357], ["Si", 0.8748, 0.6365, 0.0386], ["Si", 0.9787, 0.2743, 0.0074], ["Si", 0.2779, 0.9678, 0.9951], ["Si", 0.9849, 0.7794, 0.9916], ["Si", 0.2782, 0.4786, 0.0066], ["Si", 0.4856, 0.2765, 0.0036], ["Si", 0.7877, 0.9782, 0.9888], ["Si", 0.4829, 0.7522, 0.0003], ["Si", 0.7664, 0.4765, 0.0031], ["O", 0.9096, 0.3655, 0.6741], ["O", 0.2931, 0.2475, 0.7197], ["O", 0.8954, 0.2092, 0.6088], ["O", 0.3832, 0.713, 0.5614], ["O", 0.299, 0.7058, 0.712], ["O", 0.7834, 0.7285, 0.4914], ["Al", 0.2012, 0.8452, 0.7104], ["Al", 0.4512, 0.6764, 0.6909], ["Al", 0.2357, 0.8908, 0.9034], ["O", 0.9275, 0.2186, 0.828], ["O", 0.2565, 0.735, 0.8209], ["O", 0.4953, 0.835, 0.7004], ["O", 0.6467, 0.7925, 0.5754], ["Al", 0.9711, 0.9628, 0.7257], ["O", 0.9826, 0.6641, 0.8162], ["O", 0.0474, 0.6945, 0.9547], ["O", 0.5296, 0.1099, 0.5703], ["Al", 0.3759, 0.6066, 0.9263], ["O", 0.5607, 0.2465, 0.9603], ["Al", 0.6368, 0.1154, 0.5116], ["O", 0.5699, 0.9049, 0.8678], ["N", 0.826, 0.9845, 0.8672], ["Al", 0.9626, 0.9297, 0.9049], ["O", 0.49, 0.6457, 0.6398], ["O", 0.3312, 0.7507, 0.9039], ["Al", 0.7015, 0.9172, 0.9003], ["N", 0.714, 0.5755, 0.7877], ["O", 0.9856, 0.4527, 0.922], ["Ta", 0.5706, 0.2672, 0.594], ["O", 0.137, 0.3828, 0.8216], ["Ta", 0.6285, 0.4489, 0.751], ["O", 0.1218, 0.0221, 0.7158], ["O", 0.9923, 0.2633, 0.7525], ["O", 0.0187, 0.0855, 0.8993], ["O", 0.5012, 0.2584, 0.6499], ["O", 0.2076, 0.2718, 0.9018], ["Al", 0.7695, 0.9613, 0.8082], ["O", 0.9018, 0.0142, 0.679], ["Al", 0.5062, 0.7423, 0.597], ["N", 0.223, 0.0052, 0.9453], ["O", 0.3765, 0.5156, 0.8133], ["O", 0.6834, 0.9685, 0.5288], ["Al", 0.1194, 0.6965, 0.8494], ["O", 0.7193, 0.0197, 0.6177], ["Al", 0.5023, 0.5019, 0.8488], ["O", 0.7792, 0.3325, 0.7574], ["Ta", 0.3448, 0.3845, 0.5183], ["N", 0.0782, 0.0605, 0.5902], ["O", 0.0121, 0.8367, 0.6322], ["O", 0.5428, 0.6448, 0.8723], ["Al", 0.8177, 0.6384, 0.8296], ["O", 0.886, 0.7046, 0.5599], ["O", 0.38, 0.8841, 0.4529], ["O", 0.1589, 0.8603, 0.5576], ["O", 0.9856, 0.9469, 0.4861], ["O", 0.6956, 0.2421, 0.5464], ["Al", 0.6057, 0.9635, 0.5813], ["O", 0.255, 0.8967, 0.6566], ["O", 0.8601, 0.375, 0.4549], ["Al", 0.096, 0.5587, 0.9317], ["Al", 0.1448, 0.9135, 0.6129], ["O", 0.7226, 0.7763, 0.9222], ["Al", 0.8729, 0.5955, 0.5191], ["O", 0.5734, 0.1672, 0.8752], ["O", 0.6509, 0.9239, 0.7654], ["N", 0.5078, 0.5928, 0.7399], ["Al", 0.1403, 0.1463, 0.9309], ["O", 0.4622, 0.368, 0.5652], ["O", 0.3779, 0.3764, 0.9903], ["Ta", 0.0731, 0.2338, 0.5687], ["Al", 0.841, 0.1908, 0.7789], ["O", 0.964, 0.2355, 0.524], ["Al", 0.0677, 0.2538, 0.8019], ["Al", 0.0277, 0.6548, 0.7592], ["Ta", 0.4343, 0.8138, 0.8526], ["O", 0.7215, 0.5068, 0.9514], ["O", 0.7462, 0.7313, 0.7135], ["O", 0.1188, 0.6413, 0.5875], ["Al", 0.4178, 0.9392, 0.6621], ["O", 0.478, 0.903, 0.6127], ["O", 0.471, 0.4664, 0.4846], ["Ta", 0.3302, 0.6405, 0.7741], ["O", 0.2467, 0.546, 0.9585], ["Al", 0.0347, 0.9584, 0.5386], ["Al", 0.8196, 0.3097, 0.5148], ["Ta", 0.8884, 0.0354, 0.6196], ["Ta", 0.8738, 0.3983, 0.618], ["Al", 0.9766, 0.6958, 0.6064], ["O", 0.0873, 0.8341, 0.8821], ["N", 0.4331, 0.0594, 0.7036], ["O", 0.2945, 0.9179, 0.7519], ["O", 0.6986, 0.1325, 0.8028], ["Ta", 0.6468, 0.7262, 0.7636], ["O", 0.2309, 0.2711, 0.5503], ["O", 0.4031, 0.4721, 0.8943], ["O", 0.3775, 0.2825, 0.8364], ["O", 0.7052, 0.0345, 0.9444], ["O", 0.5095, 0.6575, 0.9569], ["N", 0.1377, 0.1194, 0.4585], ["Ta", 0.5384, 0.2149, 0.82], ["O", 0.5297, 0.2979, 0.7465], ["O", 0.7796, 0.5559, 0.8774], ["Al", 0.8172, 0.6014, 0.6906], ["O", 0.7044, 0.3689, 0.6161], ["O", 0.74, 0.2009, 0.4754], ["Ta", 0.2522, 0.0996, 0.746], ["O", 0.8854, 0.0228, 0.7698], ["O", 0.3267, 0.9423, 0.8597], ["O", 0.9887, 0.557, 0.4829], ["N", 0.4698, 0.7828, 0.7898], ["O", 0.7632, 0.7881, 0.8124], ["O", 0.2152, 0.7341, 0.4836], ["O", 0.8902, 0.9352, 0.5649], ["O", 0.0401, 0.3859, 0.5966], ["O", 0.4403, 0.0876, 0.7882], ["Ta", 0.2266, 0.6886, 0.5427], ["O", 0.1699, 0.5849, 0.7644], ["Ta", 0.2598, 0.3847, 0.8628], ["Al", 0.8845, 0.1478, 0.8758], ["O", 0.5914, 0.3869, 0.8224], ["O", 0.7057, 0.4866, 0.6997], ["Al", 0.8333, 0.4314, 0.9143], ["O", 0.6241, 0.6149, 0.4495], ["N", 0.9105, 0.9008, 0.964], ["O", 0.5167, 0.083, 0.4764], ["O", 0.3096, 0.2958, 0.4694], ["O", 0.933, 0.5517, 0.73], ["O", 0.383, 0.8579, 0.985], ["Al", 0.6607, 0.6349, 0.9168], ["Al", 0.7756, 0.8297, 0.5405], ["O", 0.8848, 0.587, 0.6383], ["O", 0.1681, 0.5669, 0.8798], ["O", 0.1754, 0.1365, 0.7968], ["O", 0.8641, 0.3651, 0.9899], ["Al", 0.4494, 0.2288, 0.7015], ["O", 0.0598, 0.2183, 0.97], ["O", 0.0464, 0.8047, 0.7326], ["Ta", 0.4803, 0.9479, 0.752], ["Al", 0.9116, 0.3848, 0.7287], ["Al", 0.6553, 0.1844, 0.9237], ["O", 0.8339, 0.4535, 0.5442], ["O", 0.2433, 0.5171, 0.5247], ["O", 0.7931, 0.2643, 0.9051]]}, "definitions": "The barrier for holes is the channel's valence edge less the insulator's, and that for electrons is the insulator's conduction edge less the channel's. By our own rule, the glass's valence edge passes over one filled level for every 20 anions, which in oxides usually puts it 0.2 to 0.7 eV under the highest, and with nitrogen can put it further. Its conduction edge passes over up to as many empty levels that are spread over fewer than ten atoms.", "run_times": ["r²SCAN and HSE06 on the channel's crystal in our DFT code (8 atoms): 26 s on 16 vCPUs (Intel Xeon).", "melt, quench and vibrations of the glass with PET-MAD, 6 runs (117 atoms): 2,170 to 2,951 s each on 4 vCPUs (AMD EPYC).", "r²SCAN relaxation of the glass in our DFT code, 6 runs (117 atoms): 241 to 539 s each on 16 vCPUs (AMD EPYC, Intel Xeon).", "levels of the glass in our DFT code, once with HSE06 and twice with dielectric-dependent PBE0, 6 runs (117 atoms): 189 to 455 s each on 16 vCPUs (AMD EPYC).", "melt and quench of the insulator on the channel with PET-MAD, 10 runs (231 atoms): 441 to 1,601 s each on 16 vCPUs (AMD EPYC, Intel Xeon).", "r²SCAN relaxation of the stack in our DFT code, 10 runs (231 atoms): 153 to 360 s each on 16 vCPUs (AMD EPYC, Intel Xeon)."]}